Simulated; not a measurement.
{"formula": "Sr2CuO2(CO3)", "space_group": "I-42m", "property": "magnetic ordering temperature, exchange couplings and magnons", "method": {"name": "r²SCAN+U (U = 3 eV on Cu) fit to collinear orders' energies, with a classical Monte Carlo", "program": "The DFT code and UppASD 6.0.2", "known_error": "Our tests had too few crystals with such spins to give its error."}, "notes": ["The couplings are from the energies of collinear orders, with the relaxed crystal held. 13 runs were made, in cells of up to 36 atoms. The k-meshes have 18 to 36 points.", "Without a U, this fit gave KCuF₃ five times its measured temperature, so with spins on Cu its temperatures may be far too high.", "The Curie–Weiss temperature is much rougher than an ordering temperature, and can have the wrong sign where couplings compete.", "A coupling's neighbours are the number of such pairs that an atom of its first site has, on average.", "With the same couplings, quantum spins S would have mean-field and Curie–Weiss temperatures (S + 1)/S times as large as these classical ones.", "With a U the couplings and magnons may still be too strong. Classical spins order too low, which can hide that in the temperature.", "An element's sites are numbered as they come in the structure.", "The remaining notes are on the crystal's structure and ground state.", "In our tests on ten oxides and oxychlorides of divalent Cu, the gap in r²SCAN with a U missed measured ones by 0.4 eV on average, and was from 1.0 too narrow to 0.4 too wide.", "r²SCAN+U can choose the wrong magnetic order, or give one to a crystal that really has none."], "caution": "Some of these results are doubtful; see the notes after them.", "structure": {"cell": {"a": 5.513, "c": 15.133}, "sites": [["Sr", "8h", 0, 0.5, 0.1125], ["Cu", "2a", 0, 0, 0], ["Cu", "2b", 0, 0, 0.5], ["C", "4e", 0, 0, 0.2461], ["O", "4e", 0, 0, 0.161], ["O", "8i", 0.1435, 0.1435, 0.288], ["O", "8i", 0.2478, 0.2478, 0.504]], "relaxed_in": "r²SCAN+U (U = 3 eV on Cu)", "starting_structure": "a calculated one from the Alexandria database"}, "values": {"curie_temperature_K": 276, "mean_field_temperature_K": 651, "curie_weiss_temperature_K": -651, "model_keeps_the_order": true, "magnon_bandwidth_meV": 440, "mean_spins_with_what_they_induce_μB": {"Cu1": 0.8, "Cu2": 0.8}, "chief_couplings": [{"pair": "Cu1–Cu2", "distance_Å": 3.9, "neighbours": 4, "spins": "opposed", "J_meV": -42.1}]}, "ground_state": {"method": "r²SCAN+U", "program": "dft", "energy_above_hull_meV_per_atom": 28, "magnetic_order": "ferrimagnetic"}, "notes_on_the_results": {"notes": ["They are fitted to E = −Σ J e·e over pairs of unit vectors, so a positive J favours parallel spins. There are 6 couplings, out to 7.8 Å, which take in those of longer bonds. Of the couplings, 5 are too small to tell from none, and taken as none. The fit misses the energies by 7.8 meV per spin, where those energies span 170 meV per spin. So large a misfit could hide weak couplings that matter, so the results are rough.", "All of one atom's couplings add up to: Cu1 +168, Cu2 +168 meV. In such a sum each counts as positive where it favours this order. In the model, parallel spins lie 168 meV per spin above this order, with the structure held.", "In the model this order is stable against every small turn, so no spiral, canting or other order lies lower.", "In one direction its order has next to no stiffness, since its layers or chains are hardly coupled or since couplings cancel, and a lone layer or chain of such spins never quite orders. So the Monte Carlo's figure is only an estimate: the temperature at which the order spreads across the finite sample that was simulated, or across one of its layers. Whether and where the real crystal orders would depend on its anisotropy and on quantum fluctuations, which are left out.", "The magnons are from linear spin-wave theory without anisotropy, and long waves travel at 180 km/s in the fastest direction. The long waves' speed in the slowest direction couldn't be settled.", "The remaining notes are on the crystal's structure and ground state.", "Another structure of this formula, one from the Materials Project in space group I-4, lies 9 meV per atom below the crystal.", "Its opposed Cu moments are equal, as in an antiferromagnet, and it counts as ferrimagnetic only because no symmetry relates their sites."]}, "run_times": {"this_property": ["r²SCAN+U single point, 4 runs (spin-polarised): from 23 s (18 atoms, 36 k-points) to 51 s (36 atoms, 18 k-points) on 4 vCPUs (AMD EPYC), summing to 2.4 min.", "r²SCAN+U single point, 9 runs (36 atoms, spin-polarised): from 14 s (3×3×3 k-mesh) to 34 s (25 k-points) on 16 vCPUs (AMD EPYC), summing to 3.1 min.", "UppASD, classical Heisenberg Monte Carlo temperature scan with the model's ground state and spin waves (2 spins and 4 couplings per cell, supercells of some thousands of spins): 36 s on 16 vCPUs (AMD EPYC).", "Together these used 69 vCPU-minutes."]}}